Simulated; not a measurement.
{"formula": "Sr4Mg3Al5", "space_group": "P6_3/mmc", "property": "Bader charges", "method": {"name": "r²SCAN, with Bader's analysis of the density", "program": "our DFT code", "known_error": "In our tests on over 100 crystals, our DFT code's and VASP's mean charges of an element differed by 0.01 e in the median, and by about 0.3 e at most, in perchlorates, where our DFT code's match a calculation with all the electrons."}, "notes": ["Sites are numbered by element in the order of the structure's list, and are given only where an element's atoms differ by 0.05 e or more.", "A Bader charge is not an oxidation state: in a salt it's usually smaller, and in an alloy it also counts how the atoms share the space.", "Our own script averages the atoms' charges, and gives any maximum of the density on a bond between two like atoms of a non-metal or metalloid to those atoms.", "Electrons between the atoms, as in an electride, count as an atom's unless the density has a maximum there."], "values": {"mean_charges_e": {"Sr": 1.21, "Mg": -0.2, "Al": -0.85}, "charges_of_unlike_sites_e": {"Al1": -1.1, "Al2": -0.68}, "mean_basin_volumes_Å3": {"Sr": 21.5, "Mg": 26.8, "Al": 29.8}}, "structure": {"cell": {"a": 6.054, "c": 19.863}, "sites": [["Sr", "4e", 0, 0, 0.1021], ["Sr", "4f", "1/3", "2/3", 0.1615], ["Mg", "6g", 0.5, 0, 0], ["Al", "4f", "1/3", "2/3", 0.6419], ["Al", "6h", 0.8356, 0.6712, 0.25]], "relaxed_in": "r²SCAN", "starting_structure": "a calculated one from the Materials Project"}, "ground_state": {"method": "r²SCAN", "program": "our DFT code", "energy_above_hull_meV_per_atom": 14, "magnetic_order": "none"}, "run_times": {"this_property": ["Our DFT code, r²SCAN single point with Bader charges (24 atoms, 192 k-points): 15 s on 16 vCPUs (AMD EPYC)."]}}